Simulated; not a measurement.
{"formula": "TlMo3Te3", "space_group": "P6_3/m", "property": "band gap", "method": {"name": "HSE06, without phonons or spin–orbit coupling, but for the values that name the coupling", "program": "dft", "known_error": "In our tests HSE06 closed several narrow gaps, of up to 0.3 eV, and an optical one of 0.75 eV. A zero can also be false where the real crystal has a lower symmetry."}, "notes": ["The calculation keeps the crystal's symmetry, so it could miss a gap that needs orbitals or charges to order, or atoms to pair."], "structure": {"cell": {"a": 9.542, "c": 4.582}, "sites": [["Tl", "2c", "1/3", "2/3", 0.25], ["Mo", "6h", 0.029, 0.1719, 0.25], ["Te", "6h", 0.3686, 0.3062, 0.25]], "relaxed_in": "r²SCAN+rVV10", "starting_structure": "a measured one from the Crystallography Open Database"}, "values": {"band_gap_eV": 0.0, "band_gap_with_spin_orbit_eV": 0.0}, "ground_state": {"method": "r²SCAN+rVV10", "program": "dft", "energy_above_hull_meV_per_atom": 0, "band_gap_eV": 0.0, "band_gap_with_spin_orbit_eV": 0.0, "magnetic_order": "none"}, "notes_on_the_results": {"notes": ["The valence and conduction bands overlap, by at least 0.20 eV.", "When HSE06 is made self-consistent with spin–orbit coupling, any gap is still under 0.05 eV.", "The remaining notes are on the crystal's structure and ground state.", "An estimate puts this formula's other structure higher. It rests on a stored DFT result in the DFT code's r²SCAN, shifted by a fit to the scale of the DFT code's r²SCAN+rVV10. Only the shift depends on a structure that a learned potential relaxed."]}, "run_times": {"this_property": ["HSE06 single point with band energies (14 atoms, 54 k-points, bands at 5 k-points): 52 s on 16 vCPUs (AMD EPYC).", "HSE06 single point (14 atoms, 54 k-points): 32 s on 16 vCPUs (AMD EPYC).", "HSE06+SOC single point with band energies (14 atoms, 54 k-points, bands at 1 k-point): 7.0 min on 16 vCPUs (AMD EPYC).", "Together these used 2.3 vCPU-hours."]}}